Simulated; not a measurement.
{"formula": "YTi2Ir3", "space_group": "P4/mmm", "property": "Mössbauer parameters", "of": {"nucleus": "193Ir"}, "method": {"name": "r²SCAN", "program": "dft", "known_error": "These runs use's own PAW data, which differ from the ground state's."}, "notes": ["Spin–orbit coupling is left out, which can move the gradients at and beside Ir. In our tests it moved some heavy elements' by next to nothing, and Bi's in Bi₂Se₃ by over half."], "structure": {"cell": {"a": 3.061, "c": 10.565}, "sites": [["Y", "1a", 0, 0, 0], ["Ti", "2g", 0, 0, 0.3429], ["Ir", "1d", 0.5, 0.5, 0.5], ["Ir", "2h", 0.5, 0.5, 0.2085]], "relaxed_in": "r²SCAN", "starting_structure": "a calculated one from the Alexandria database"}, "values": {"sites": {"Ir1": {"isomer_shift_mm_per_s": 1.07, "quadrupole_splitting_mm_per_s": -2.51, "Vzz_1e21_V_per_m2": -16.3, "asymmetry": 0, "Vzz_axis": "along c"}, "Ir2": {"isomer_shift_mm_per_s": 1.27, "quadrupole_splitting_mm_per_s": -2.53, "Vzz_1e21_V_per_m2": -16.4, "asymmetry": 0, "Vzz_axis": "along c"}}, "mean_isomer_shift_mm_per_s": 1.2}, "ground_state": {"method": "r²SCAN", "program": "dft", "energy_above_hull_meV_per_atom": 33, "magnetic_order": "none"}, "notes_on_the_results": {"notes": ["The parameters are for atoms at rest. Velocities are for the γ ray of 73 keV. The splitting has the sign of eQVzz, for the ground level's tabulated quadrupole moment Q of +751 mb (Stone, IAEA, INDC(NDS)-0833, 2021). A site's number counts its element's sites in the structure's order.", "By Löwdin's projections in the DFT code, Ir1's d orbitals hold 8.00 electrons, and dxy + dx²−y² − (dxz + dyz)/2 − dz² is −0.04, with z along the axis of Vzz; Ir2's d orbitals hold 7.99 electrons, and dxy + dx²−y² − (dxz + dyz)/2 − dz² is −0.15, with z along the axis of Vzz. These counts move charge from anions to cations, so they compare only between sites with like neighbours, and to about 0.03 electron. A positive imbalance makes Vzz more positive, but uneven p orbitals, which aren't counted, often outweigh it.", "The isomer shift is against Ir metal, from the density at the nucleus by a straight line that is fitted to the measured shifts of 7 sites. So few sites make the known error itself unsure, and five of them are complex ions, which we calculated in salts of our own choice."]}, "run_times": {"this_property": ["r²SCAN single point with electric field gradients (6 atoms, 3,920 k-points): 1.9 min on 4 vCPUs (Intel Xeon).", "r²SCAN single point with electric field gradients on a coarser k-mesh as a check (6 atoms, 1,800 k-points): 49 s on 4 vCPUs (Intel Xeon).", "r²SCAN single point (6 atoms, 864 k-points): 16 s on 4 vCPUs (AMD EPYC).", "Together these used 12 vCPU-minutes."]}}